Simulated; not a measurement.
{"formula": "TmPO4", "space_group": "I4_1/amd", "property": "orbital make-up of the electronic states", "method": {"name": "r²SCAN, with Löwdin's projections of the states", "program": "our DFT code", "known_error": "In our tests on 61 crystals, our DFT code and VASP agreed within 0.05 eV on a centre and 1 point on a share nine times in ten, but another choice of orbitals often changes a share by 10 to 60% of itself, and typically moves a centre by 0.1 eV, or by 0.3 for an early metal's d and 0.7 for a metal's p."}, "notes": ["Our DFT code projects the states on free atoms' orbitals, made orthogonal by Löwdin's method, and our own script averages over energy, so counts and shares are approximate.", "A shell's centre is the mean energy of the middle 80% of its filled states, over all its element's atoms, and its marks are the means around their 10% and 90% points. Its count includes its share of the bonds, so a formally empty shell has one too.", "What a shell has below the lowest energy that is counted, as in the 2s bands of N, O and F, is left out, so its count can be short.", "Energies are from the valence-band top, and states are counted down to −12 eV. A shell may have gaps between its marks, so its centre is a mean and needn't be a level. Weight in a distant band can pull a mark far out, and the centre too.", "The shares of the highest filled and the lowest empty state are means over any states that are degenerate with them. Those within 0.3 eV can differ, since a flatter band nearby can outweigh that state.", "The rest of the states lies in shells that aren't named, such as most elements' outer s, or in no orbital, as between the atoms. At the lowest empty state it is so large that the named shells are a poor description. Most metals' empty p shells aren't projected on, so their neighbours' counts and shares take in part of that weight.", "The d shell of Tm is wide enough to take in part of the neighbours' states, so its weight in the filled states can be too high.", "The remaining notes are on the crystal's structure and ground state.", "Tm is calculated as trivalent, with its 4f electrons held in the core, so their moment and levels are left out. Its PAW file is pslibrary's, regenerated with an added f projector that was set by agreement with VASP.", "The gap in r²SCAN is usually too narrow, but the 4f levels that are left out, above all Pr's and Tb's, can really lie inside a wide gap, and make the real one narrower still."], "caution": "The crystal's structure or ground state is in some doubt; see the notes after the results.", "structure": {"origin_choice": 2, "cell": {"a": 6.803, "c": 5.947}, "sites": [["Tm", "4a", 0, 0.75, 0.125], ["P", "4b", 0, 0.25, 0.375], ["O", "16h", 0, 0.0735, 0.2129]], "relaxed_in": "r²SCAN", "starting_structure": "a measured one from the Crystallography Open Database"}, "values": {"filled_shells": {"Tm 5d": {"electrons_per_atom": 1.2, "centre_eV": -3.48, "lower_mark_eV": -6.4, "upper_mark_eV": -1.1}, "P 3p": {"electrons_per_atom": 1.0, "centre_eV": -5.11, "lower_mark_eV": -5.7, "upper_mark_eV": -3.2}, "O 2p": {"electrons_per_atom": 5.0, "centre_eV": -2.67, "lower_mark_eV": -5.9, "upper_mark_eV": -0.5}}, "shares_within_0.3_eV_of_the_valence_band_top_percent": {"O 2p": 98, "Tm 5d": 1, "the rest": 1}, "shares_within_0.3_eV_of_the_conduction_band_bottom_percent": {"Tm 5d": 68, "P 3p": 11, "O 2p": 7, "the rest": 13}, "shares_of_the_highest_filled_state_percent": {"O 2p": 99, "the rest": 1}, "shares_of_the_lowest_empty_state_percent": {"Tm 5d": 7, "O 2p": 2, "the rest": 91}}, "ground_state": {"method": "r²SCAN", "program": "our DFT code", "energy_above_hull_meV_per_atom": 0, "magnetic_order_without_4f_moments": "none"}, "notes_on_the_results": {"notes": ["The remaining notes are on the crystal's structure and ground state.", "Learned potentials relaxed some other structures of this formula and put them higher, and DFT didn't calculate them, so one may still be lower."]}, "run_times": {"this_property": ["Our DFT code, r²SCAN single point with density of states (12 atoms, 6×6×6 k-mesh, 13×13×13 k-mesh for the density of states): 9 s on 16 vCPUs (AMD EPYC)."]}}